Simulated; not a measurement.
{"formula": "Ba2PdIr3O12", "space_group": "R-3m", "property": "a calculation that gave no result", "of": {"calculation": "magnetocrystalline anisotropy", "settings": {"functional": "r2SCAN", "self-consistent": false}}, "method": {"name": "magnetocrystalline anisotropy, for the crystal as relaxed in r²SCAN", "program": "dft"}, "notes": ["The remaining notes are on the crystal's structure and ground state.", "Without a U, r²SCAN can turn an insulating oxide or halide with moments into a metal.", "The magnetic orders were compared without spin–orbit coupling, which is strong on Ir, and can change which is lowest.", "r²SCAN can give a metal moments that are too large, or that the real one lacks, and can choose the wrong order."], "caution": "The crystal's structure or ground state is in some doubt; see the notes after the results.", "structure": {"cell": {"a": 7.114, "c": 16.777}, "sites": [["Ba", "6c", 0, 0, 0.3827], ["Pd", "3a", 0, 0, 0], ["Ir", "9d", 0.5, 0, 0.5], ["O", "18h", 0.1398, 0.8602, 0.1832], ["O", "18h", 0.1451, 0.8549, 0.9452]], "relaxed_in": "r²SCAN", "starting_structure": "a calculated one from the Alexandria database"}, "ground_state": {"method": "r²SCAN", "program": "dft", "energy_above_hull_meV_per_atom": 35, "magnetic_order": "ferrimagnetic"}, "notes_on_the_results": {"notes": ["The anisotropy is not settled, since the spins' response to spin–orbit coupling could not be solved.", "The remaining notes are on the crystal's structure and ground state.", "In its magnetic order, a distortion strains the crystal by up to 0.3% and shifts atoms by up to 0.07 Å, which is averaged out in the structure that is given.", "Spin–orbit coupling takes the ground state's density of states at the Fermi level from 0.29 to 0.37 per eV per atom.", "Spin–orbit coupling takes the ground state's largest spin moment from 0.40 to 0.21 μB."]}, "run_times": {"this_calculation": ["r²SCAN single point with force-theorem magnetic anisotropy, stopped by an error (18 atoms, 180 k-points, spin-polarised): 2.0 min on 16 vCPUs (AMD EPYC)."]}}